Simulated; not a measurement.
{"material": "PtSi on InAlAs₂(110)", "family": "semiconductors under one contact", "design": {"semiconductor": "InAlAs2", "face": "(110)", "contact": "PtSi"}, "name": "PtSi on InAlAs₂(110)", "semiconductor": "InAlAs2", "semiconductor_face": "(110)", "contact": "PtSi", "contact_structure": "MnP type", "contact_space_group": "Pnma", "spin": "none, so any magnetic order is left out", "terminating_element": null, "segregated_element": null, "method": "Periodic cells of alternating semiconductor and contact, each with two interfaces and its own orientation of the contact, which takes the strain. The learned potential PET-MAD chose each cell's endings and arrangement. Our DFT code then relaxed all but the semiconductor's middle in r²SCAN (PAW, 480 eV). A barrier joins r²SCAN's Fermi level to the bulk's HSE06 band edges through the electrostatic potential in that middle, with spin–orbit coupling in the valence edge. It and the interface energy are means of the cell's two interfaces. The interface energy is against the bulk semiconductor and the strained contact, whose strain energy is the learned potential's, at the chemical potentials given, which are in the middle of any range that is left free, and against the pure element for any added atoms. That with no reservoir has each cell at the potentials that favour it least, of those that the two crystals allow with the difference between the two mixed elements held as given. A relaxation has settled once its forces are under 0.12 eV/Å and the next step promises under 0.03 eV, or once they are under 0.35 eV/Å and two steps have gained under 0.03 eV.", "check_against_measurements": {"summary": "The calculated electron barriers were compared with 84 published values, for cleanly laid metals and a few silicides on 16 semiconductors, and their difference between two semiconductors under one contact was 0.42 eV off (root mean square), or 0.38 eV without two partly finished cases. Diamond, SiC, GaN and ZnO were then set aside, as their barriers had been 0.6 to 1.2 eV off in separate checks of changing the contact, and on the other eleven it was 0.30 eV off, against 0.58 eV for predicting none, with barriers that were 0.16 eV too low on average, and nearly 0.4 eV on ZnS, ZnTe and CdTe. The difference between two contacts on one III–V crystal was worse than predicting none, and so was that between two nitrides or other such compounds on Si or Ge. On Ge, counting a later comparison, six of the seven contacts that were calculated under 0.35 eV measure 0.49 to 0.60. The ordered alloys, InAs, GaSb, AlSb, AlP, BP, BAs, BeTe, CdSe, the polar faces of CdS, compound contacts on any of these but Si and Ge, hole barriers, interface energies and the effect of changing the face are unchecked.", "properties": {"electron barrier": {"bar": "missed, with an error in a change of 0.42 eV, against a bar of 0.40 and 1.50 for predicting no change, once two partly finished cases are counted", "least_change_taken_as_resolved": "0.45 eV"}}, "failed": {"a barrier's change between two contacts on one III–V crystal": "an error in a change of 0.22 eV, against a bar of 0.40 and 0.17 for predicting no change", "a barrier's change between two nitrides or other such compounds on Si or Ge": "an error in a change of 0.36 eV, against a bar of 0.40 and 0.26 for predicting no change"}}, "notes": ["arsenic's chemical potential is against its layers as r²SCAN relaxed them, which lie much further apart than in grey arsenic", "every interface is clean and at 0 K; the search lets the outer 3 to 4 Å of each crystal mix, which for a reactive metal can take up most or all of the contact, as that may be only 11 Å thick", "the search is short and can miss the lowest arrangement, and the barriers have no image lowering or band bending", "the k-mesh is shifted to leave out the zone's centre, so states at a band's very edge aren't sampled; a negative barrier means that the Fermi level lies in the band, and its size is rough", "VASP supplied the band edges' small steps from the k-mesh to the true extrema, and the spin–orbit shift", "the two mixed elements' chemical potentials differ as the energies of formation of InAs and AlAs do, or as nearly as the contact allows", "InAlAs₂ is an ordered crystal, which stands for the alloy with equal parts"], "electron_barrier_eV": 0.54, "hole_barrier_eV": 0.82, "hse06_band_gap_eV": 1.36, "interface_energy_J_per_m2": 0.77, "interface_energy_with_no_reservoir_J_per_m2": 1.15, "values_are": "means over the cells", "cells_without_a_result": 0, "barrier_standard_error_eV": 0.07, "barrier_standard_error_is": "from the 0.14 eV by which such a contact's cells usually scatter", "chemical_potentials_against_the_elements_eV": {"In": -0.37, "Al": -0.85, "As": -0.37, "Pt": -0.69, "Si": -0.69}, "cells": [{"contact_face": "(010)", "contact_strains_percent": [-0.8, -1.3], "area_angstrom2": 98.1, "formula": "Al28As52In24Pt42Si38", "electron_barrier_eV": 0.45, "hole_barrier_eV": 0.91, "interface_energy_J_per_m2": 0.71, "k_mesh": [4, 2, 1], "largest_force_eV_per_angstrom": 0.076, "relaxation_settled": true, "thickest_mixed_layer_angstrom": 0.0, "contact_atoms": 80, "contact_atoms_over_3.6_angstrom_from_the_semiconductors": 55, "structure_from_the_learned_potential": {"lattice_angstrom": [[0.0, 5.901, 0.0], [-16.622, 0.0, 0.0], [4.845, -0.244, 39.566]], "species": ["Pt", "Pt", "Pt", "Pt", "Si", "Si", "Si", "Si", "Pt", "Si", "Si", "Pt", "Pt", "Pt", "Pt", "Pt", "Si", "Si", "Pt", "Si", "Pt", "Si", "Al", "Al", "As", "As", "Al", "As", "Al", "As", "As", "As", "In", "As", "In", "As", "In", "In", "Al", "Al", "Al", "Al", "As", "As", "As", "As", "As", "As", "As", "As", "In", "In", "In", "In", "Al", "As", "Al", "As", "Al", "As", "Al", "As", "As", "As", "As", "As", "In", "In", "In", "In", "Al", "As", "Al", "As", "Al", "As", "Al", "As", "As", "As", "As", "As", "In", "In", "In", "In", "Al", "As", "Al", "As", "Al", "As", "Al", "As", "As", "As", "As", "As", "In", "In", "In", "In", "Al", "Al", "Al", "As", "Al", "As", "As", "As", "As", "As", "In", "In", "In", "As", "In", "As", "Al", "As", "Al", "As", "Al", "As", "As", "Al", "Pt", "Pt", "Si", "Si", "Si", "Pt", "Si", "Pt", "Pt", "Pt", "Si", "Si", "Si", "Pt", "Pt", "Si", "Si", "Pt", "Si", "Pt", "Pt", "Pt", "Si", "Si", "Si", "Pt", "Pt", "Pt", "Pt", "Pt", "Pt", "Si", "Si", "Si", "Pt", "Pt", "Pt", "Si", "Si", "Si", "Si", "Si", "Si", "Pt", "Pt", "Pt", "Si", "Si", "Si", "Pt", "Pt", "Pt", "Pt", "Pt", "Pt", "Si", "Si", "Si"], "cartesian_positions_angstrom": [[-6.697, 2.097, -15.264], [-12.173, 2.06, -15.268], [-14.948, 1.439, -15.275], [-9.457, 1.456, -15.244], [-2.851, 3.617, -15.022], [-11.276, 5.742, -15.104], [-0.028, 5.645, -15.081], [-14.019, 3.685, -15.099], [-1.079, 1.991, -15.037], [-5.862, 5.74, -15.04], [-8.534, 3.697, -15.047], [-3.97, 1.437, -14.932], [-12.319, 4.328, -13.566], [-4.125, 4.914, -13.487], [-1.11, 4.354, -13.419], [-6.932, 4.409, -13.452], [-2.252, 0.608, -13.374], [-10.555, 2.744, -13.431], [-9.624, 4.972, -13.376], [-15.819, 2.763, -13.363], [-14.968, 4.995, -13.284], [-5.233, 2.756, -13.287], [-12.594, 5.821, -11.689], [-7.985, 5.843, -11.649], [-14.828, 1.328, -11.66], [-10.358, 1.244, -11.609], [-0.14, 5.606, -11.384], [-6.021, 1.516, -11.37], [-4.14, 5.796, -11.19], [-2.064, 1.254, -11.14], [-12.494, 4.571, -9.488], [-8.302, 4.666, -9.42], [-10.355, 2.987, -9.502], [-16.544, 4.484, -9.242], [-14.509, 2.862, -9.409], [-4.196, 4.517, -9.152], [-6.3, 3.012, -9.252], [-2.068, 3.055, -9.225], [-12.437, 5.861, -7.316], [-8.357, 5.913, -7.271], [-16.59, 5.911, -7.234], [-4.167, 5.957, -7.191], [-10.407, 1.396, -7.357], [-14.5, 1.32, -7.293], [-2.058, 1.329, -7.26], [-6.274, 1.337, -7.253], [-12.467, 4.554, -5.194], [-8.311, 4.554, -5.194], [-4.156, 4.554, -5.194], [0.0, 4.554, -5.194], [-14.545, 2.951, -5.194], [-10.389, 2.951, -5.194], [-6.233, 2.951, -5.194], [-2.078, 2.951, -5.194], [-12.467, 0.0, -3.117], [-14.545, 1.348, -3.117], [-8.311, 0.0, -3.117], [-10.389, 1.348, -3.117], [-4.156, 0.0, -3.117], [-6.233, 1.348, -3.117], [0.0, 0.0, -3.117], [-2.078, 1.348, -3.117], [-12.467, 4.554, -1.039], [-8.311, 4.554, -1.039], [-4.156, 4.554, -1.039], [0.0, 4.554, -1.039], [-14.545, 2.951, -1.039], [-10.389, 2.951, -1.039], [-6.233, 2.951, -1.039], [-2.078, 2.951, -1.039], [-12.467, 0.0, 1.039], [-14.545, 1.348, 1.039], [-8.311, 0.0, 1.039], [-10.389, 1.348, 1.039], [-4.156, 0.0, 1.039], [-6.233, 1.348, 1.039], [0.0, 0.0, 1.039], [-2.078, 1.348, 1.039], [-12.467, 4.554, 3.117], [-8.311, 4.554, 3.117], [-4.156, 4.554, 3.117], [0.0, 4.554, 3.117], [-14.545, 2.951, 3.117], [-10.389, 2.951, 3.117], [-6.233, 2.951, 3.117], [-2.078, 2.951, 3.117], [-12.467, 0.0, 5.194], [-14.545, 1.348, 5.194], [-8.311, 0.0, 5.194], [-10.389, 1.348, 5.194], [-4.156, 0.0, 5.194], [-6.233, 1.348, 5.194], [0.0, 0.0, 5.194], [-2.078, 1.348, 5.194], [-12.484, 4.548, 7.258], [-4.14, 4.544, 7.258], [-8.319, 4.555, 7.268], [-16.628, 4.559, 7.291], [-6.236, 2.968, 7.248], [-10.399, 2.966, 7.258], [-14.572, 2.937, 7.285], [-2.057, 2.93, 7.294], [-4.158, 5.944, 9.288], [-12.451, 5.938, 9.292], [-8.34, 5.9, 9.337], [-6.262, 1.335, 9.312], [-0.016, 5.789, 9.453], [-10.383, 1.372, 9.356], [-14.575, 1.294, 9.363], [-2.055, 1.325, 9.396], [-4.113, 4.489, 11.271], [-12.502, 4.535, 11.301], [-14.697, 3.056, 11.276], [-6.294, 3.027, 11.293], [-1.919, 2.996, 11.419], [-8.355, 4.62, 11.463], [-10.405, 2.951, 11.452], [-16.62, 4.738, 11.699], [-4.666, 5.54, 13.348], [-6.3, 1.447, 13.383], [-12.364, 5.634, 13.466], [-10.397, 1.213, 13.601], [-8.239, 5.732, 13.731], [-14.064, 2.14, 13.796], [-1.914, 1.966, 13.937], [-16.374, 2.3, 15.074], [-12.977, 4.034, 15.296], [-10.214, 4.802, 15.333], [-14.081, 0.404, 15.467], [-5.771, 2.562, 15.416], [-2.822, 0.372, 15.467], [-1.915, 4.053, 15.454], [-11.054, 2.563, 15.431], [-7.52, 4.185, 15.521], [-15.803, 4.682, 15.608], [-4.724, 4.716, 15.59], [-0.886, 5.38, 17.145], [-11.917, 5.412, 17.069], [-9.185, 3.464, 17.07], [-4.593, 1.2, 17.086], [-12.922, 1.793, 17.131], [-6.491, 5.533, 17.121], [-14.743, 3.422, 17.255], [-15.7, 1.133, 17.269], [-3.517, 3.404, 17.181], [-10.157, 1.207, 17.264], [-7.342, 1.885, 17.294], [-1.814, 1.743, 17.361], [-11.162, 2.493, 19.009], [-0.033, 2.456, 19.064], [-5.602, 2.491, 18.952], [-12.93, 4.102, 18.922], [-1.824, 4.096, 19.02], [-7.384, 4.181, 19.022], [-15.682, 4.77, 19.161], [-4.613, 4.772, 18.906], [-10.165, 4.763, 18.922], [-13.898, 0.496, 19.005], [-2.827, 0.463, 19.065], [-8.392, 0.526, 18.964], [-10.185, 1.13, 20.774], [-15.708, 1.151, 20.961], [-4.643, 1.154, 20.766], [-14.739, 3.463, 20.954], [-3.662, 3.476, 20.793], [-9.203, 3.472, 20.763], [-11.98, 5.406, 20.801], [-0.852, 5.443, 20.84], [-6.418, 5.462, 20.792], [-12.954, 1.834, 20.811], [-1.867, 1.842, 20.834], [-7.415, 1.868, 20.782], [-11.138, 2.478, 22.571], [-0.073, 2.488, 22.723], [-5.633, 2.499, 22.561], [-12.921, 4.082, 22.657], [-1.854, 4.158, 22.577], [-7.394, 4.164, 22.582], [-15.699, 4.772, 22.867], [-4.634, 4.766, 22.634], [-10.153, 4.758, 22.609], [-13.887, 0.497, 22.698], [-2.863, 0.501, 22.619], [-8.366, 0.512, 22.59]]}, "structure_relaxed_in_r2scan": {"lattice_angstrom": [[0.0, 5.901, 0.0], [-16.622, 0.0, 0.0], [4.865, -0.216, 39.495]], "species": ["Pt", "Pt", "Pt", "Pt", "Si", "Si", "Si", "Si", "Pt", "Si", "Si", "Pt", "Pt", "Pt", "Pt", "Pt", "Si", "Si", "Pt", "Si", "Pt", "Si", "Al", "Al", "As", "As", "Al", "As", "Al", "As", "As", "As", "In", "As", "In", "As", "In", "In", "Al", "Al", "Al", "Al", "As", "As", "As", "As", "As", "As", "As", "As", "In", "In", "In", "In", "Al", "As", "Al", "As", "Al", "As", "Al", "As", "As", "As", "As", "As", "In", "In", "In", "In", "Al", "As", "Al", "As", "Al", "As", "Al", "As", "As", "As", "As", "As", "In", "In", "In", "In", "Al", "As", "Al", "As", "Al", "As", "Al", "As", "As", "As", "As", "As", "In", "In", "In", "In", "Al", "Al", "Al", "As", "Al", "As", "As", "As", "As", "As", "In", "In", "In", "As", "In", "As", "Al", "As", "Al", "As", "Al", "As", "As", "Al", "Pt", "Pt", "Si", "Si", "Si", "Pt", "Si", "Pt", "Pt", "Pt", "Si", "Si", "Si", "Pt", "Pt", "Si", "Si", "Pt", "Si", "Pt", "Pt", "Pt", "Si", "Si", "Si", "Pt", "Pt", "Pt", "Pt", "Pt", "Pt", "Si", "Si", "Si", "Pt", "Pt", "Pt", "Si", "Si", "Si", "Si", "Si", "Si", "Pt", "Pt", "Pt", "Si", "Si", "Si", "Pt", "Pt", "Pt", "Pt", "Pt", "Pt", "Si", "Si", "Si"], "cartesian_positions_angstrom": [[-6.731, 2.066, -15.195], [-12.227, 2.019, -15.191], [-14.982, 1.423, -15.186], [-9.493, 1.422, -15.195], [-2.864, 3.602, -14.952], [-11.325, 5.705, -15.083], [-0.089, 5.641, -15.087], [-14.04, 3.651, -15.016], [-1.106, 1.983, -15.006], [-5.853, 5.718, -15.03], [-8.578, 3.641, -14.957], [-3.974, 1.41, -14.908], [-12.34, 4.326, -13.515], [-4.149, 4.89, -13.42], [-1.103, 4.362, -13.406], [-6.956, 4.407, -13.439], [-2.275, 0.587, -13.33], [-10.604, 2.711, -13.397], [-9.667, 4.948, -13.295], [-15.848, 2.781, -13.287], [-14.967, 4.991, -13.216], [-5.25, 2.741, -13.279], [-12.605, 5.876, -11.704], [-7.952, 5.856, -11.656], [-14.855, 1.338, -11.64], [-10.355, 1.235, -11.594], [-0.146, 5.603, -11.357], [-6.018, 1.53, -11.344], [-4.144, 5.812, -11.145], [-2.064, 1.217, -11.088], [-12.472, 4.575, -9.497], [-8.279, 4.683, -9.426], [-10.326, 3.004, -9.511], [-16.531, 4.477, -9.224], [-14.491, 2.87, -9.392], [-4.189, 4.511, -9.126], [-6.291, 3.018, -9.239], [-2.059, 3.056, -9.238], [-12.426, 5.858, -7.327], [-8.34, 5.917, -7.278], [-16.585, 5.915, -7.24], [-4.152, 5.961, -7.192], [-10.394, 1.406, -7.362], [-14.489, 1.32, -7.284], [-2.049, 1.343, -7.256], [-6.261, 1.341, -7.245], [-12.467, 4.554, -5.194], [-8.311, 4.554, -5.194], [-4.156, 4.554, -5.194], [0.0, 4.554, -5.194], [-14.545, 2.951, -5.194], [-10.389, 2.951, -5.194], [-6.233, 2.951, -5.194], [-2.078, 2.951, -5.194], [-12.467, 0.0, -3.117], [-14.545, 1.348, -3.117], [-8.311, 0.0, -3.117], [-10.389, 1.348, -3.117], [-4.156, 0.0, -3.117], [-6.233, 1.348, -3.117], [0.0, 0.0, -3.117], [-2.078, 1.348, -3.117], [-12.467, 4.554, -1.039], [-8.311, 4.554, -1.039], [-4.156, 4.554, -1.039], [0.0, 4.554, -1.039], [-14.545, 2.951, -1.039], [-10.389, 2.951, -1.039], [-6.233, 2.951, -1.039], [-2.078, 2.951, -1.039], [-12.467, 0.0, 1.039], [-14.545, 1.348, 1.039], [-8.311, 0.0, 1.039], [-10.389, 1.348, 1.039], [-4.156, 0.0, 1.039], [-6.233, 1.348, 1.039], [0.0, 0.0, 1.039], [-2.078, 1.348, 1.039], [-12.467, 4.554, 3.117], [-8.311, 4.554, 3.117], [-4.156, 4.554, 3.117], [0.0, 4.554, 3.117], [-14.545, 2.951, 3.117], [-10.389, 2.951, 3.117], [-6.233, 2.951, 3.117], [-2.078, 2.951, 3.117], [-12.467, 0.0, 5.194], [-14.545, 1.348, 5.194], [-8.311, 0.0, 5.194], [-10.389, 1.348, 5.194], [-4.156, 0.0, 5.194], [-6.233, 1.348, 5.194], [0.0, 0.0, 5.194], [-2.078, 1.348, 5.194], [-12.49, 4.552, 7.257], [-4.146, 4.56, 7.266], [-8.323, 4.572, 7.283], [-16.641, 4.551, 7.273], [-6.241, 2.978, 7.252], [-10.399, 2.976, 7.262], [-14.577, 2.941, 7.284], [-2.071, 2.929, 7.308], [-4.164, 5.968, 9.301], [-12.466, 5.949, 9.294], [-8.349, 5.933, 9.356], [-6.27, 1.375, 9.326], [-0.03, 5.789, 9.429], [-10.4, 1.402, 9.367], [-14.594, 1.307, 9.348], [-2.059, 1.352, 9.426], [-4.124, 4.521, 11.276], [-12.516, 4.539, 11.294], [-14.718, 3.061, 11.272], [-6.309, 3.073, 11.307], [-1.948, 3.012, 11.488], [-8.372, 4.664, 11.488], [-10.402, 2.971, 11.48], [-16.638, 4.751, 11.66], [-4.668, 5.596, 13.345], [-6.315, 1.486, 13.368], [-12.398, 5.698, 13.426], [-10.39, 1.224, 13.618], [-8.226, 5.787, 13.761], [-13.966, 2.1, 13.712], [-1.843, 1.944, 13.982], [-16.281, 2.324, 14.987], [-12.988, 4.074, 15.241], [-10.212, 4.75, 15.393], [-14.1, 0.409, 15.442], [-5.768, 2.552, 15.425], [-2.82, 0.337, 15.457], [-1.919, 4.039, 15.468], [-11.087, 2.56, 15.432], [-7.532, 4.208, 15.497], [-15.795, 4.661, 15.59], [-4.717, 4.688, 15.561], [-0.88, 5.388, 17.111], [-11.93, 5.408, 17.05], [-9.154, 3.443, 17.11], [-4.58, 1.172, 17.124], [-12.938, 1.772, 17.075], [-6.466, 5.524, 17.088], [-14.743, 3.417, 17.239], [-15.722, 1.148, 17.213], [-3.558, 3.404, 17.209], [-10.169, 1.212, 17.287], [-7.33, 1.858, 17.242], [-1.835, 1.735, 17.347], [-11.181, 2.475, 19.013], [-0.039, 2.456, 19.028], [-5.616, 2.456, 18.964], [-12.919, 4.104, 18.842], [-1.818, 4.106, 18.958], [-7.377, 4.18, 18.939], [-15.67, 4.756, 19.135], [-4.61, 4.738, 19.031], [-10.158, 4.745, 18.96], [-13.923, 0.508, 18.961], [-2.859, 0.468, 19.05], [-8.391, 0.516, 18.927], [-10.207, 1.131, 20.806], [-15.724, 1.166, 20.922], [-4.661, 1.141, 20.849], [-14.748, 3.486, 20.951], [-3.657, 3.467, 20.851], [-9.207, 3.473, 20.788], [-11.988, 5.411, 20.729], [-0.848, 5.441, 20.778], [-6.44, 5.461, 20.74], [-12.978, 1.835, 20.76], [-1.882, 1.829, 20.791], [-7.434, 1.861, 20.716], [-11.176, 2.468, 22.578], [-0.079, 2.483, 22.696], [-5.676, 2.49, 22.58], [-12.906, 4.128, 22.549], [-1.841, 4.164, 22.506], [-7.387, 4.167, 22.498], [-15.695, 4.758, 22.866], [-4.63, 4.743, 22.721], [-10.134, 4.742, 22.679], [-13.913, 0.522, 22.672], [-2.853, 0.494, 22.61], [-8.383, 0.532, 22.558]]}}, {"contact_face": "(110)", "contact_strains_percent": [-0.8, -6.6], "area_angstrom2": 73.6, "formula": "Al19As36In18Pt36Si30", "electron_barrier_eV": 0.56, "hole_barrier_eV": 0.8, "interface_energy_J_per_m2": 0.55, "rough_electron_barriers_at_the_semiconductors_upper_and_lower_faces_from_the_field_in_its_middle_eV": [0.51, 0.62], "k_mesh": [4, 2, 1], "largest_force_eV_per_angstrom": 0.088, "relaxation_settled": true, "thickest_mixed_layer_angstrom": 0.8, "contact_atoms": 66, "contact_atoms_over_3.6_angstrom_from_the_semiconductors": 38, "structure_from_the_learned_potential": {"lattice_angstrom": [[0.0, 5.901, 0.0], [-12.467, 0.0, 0.0], [-3.375, 0.176, 38.618]], "species": ["Pt", "Pt", "Si", "Si", "Si", "Si", "Pt", "Pt", "Pt", "Pt", "Si", "Si", "Al", "Si", "Pt", "Pt", "Pt", "Pt", "Al", "As", "As", "Al", "Al", "As", "As", "In", "As", "As", "In", "In", "Al", "Al", "Al", "As", "As", "As", "As", "As", "As", "In", "In", "In", "Al", "As", "Al", "As", "Al", "As", "As", "As", "As", "In", "In", "In", "Al", "As", "Al", "As", "Al", "As", "As", "As", "As", "In", "In", "In", "Al", "As", "Al", "As", "Al", "As", "As", "As", "As", "In", "In", "In", "Al", "As", "Al", "Al", "As", "As", "In", "As", "As", "In", "As", "In", "Pt", "Pt", "Pt", "Pt", "Si", "Si", "Si", "Pt", "Pt", "Pt", "Pt", "Si", "Si", "Si", "Si", "Pt", "Pt", "Pt", "Pt", "Si", "Si", "Si", "Si", "Pt", "Pt", "Pt", "Pt", "Si", "Si", "Si", "Si", "Pt", "Pt", "Pt", "Pt", "Si", "Si", "Si", "Si", "Pt", "Pt", "Pt", "Pt", "Si", "Si", "Si", "Si", "Pt", "Pt"], "cartesian_positions_angstrom": [[-8.611, 0.304, -16.129], [-2.404, 0.241, -16.177], [-0.048, 0.924, -15.692], [-6.296, 0.865, -15.515], [-3.883, 1.781, -14.974], [-10.135, 1.943, -14.735], [-10.834, 5.571, -14.693], [-1.58, 2.532, -14.733], [-7.798, 2.545, -14.581], [-4.571, 5.404, -14.566], [-8.504, 4.852, -14.04], [-2.254, 4.788, -14.049], [-12.292, 3.836, -13.645], [-6.094, 3.824, -13.448], [-0.65, 0.328, -13.191], [-3.724, 3.235, -12.995], [-6.761, 6.054, -12.939], [-10.057, 3.534, -12.803], [-4.342, 5.612, -11.807], [-2.442, 1.385, -11.792], [-5.788, 2.125, -11.766], [-11.542, 5.307, -11.508], [-8.659, 5.586, -11.451], [-10.318, 1.564, -11.323], [-4.127, 4.665, -9.446], [-2.1, 2.92, -9.568], [-12.445, 4.508, -9.346], [-8.364, 4.535, -9.241], [-6.195, 3.087, -9.298], [-10.413, 2.89, -9.09], [-4.117, 5.919, -7.298], [-0.06, 5.877, -7.28], [-8.276, 5.914, -7.234], [-2.076, 1.407, -7.354], [-6.207, 1.361, -7.316], [-10.405, 1.227, -7.143], [-8.311, 4.554, -5.194], [-4.156, 4.554, -5.194], [0.0, 4.554, -5.194], [-10.389, 2.951, -5.194], [-6.233, 2.951, -5.194], [-2.078, 2.951, -5.194], [-8.311, 0.0, -3.117], [-10.389, 1.348, -3.117], [-4.156, 0.0, -3.117], [-6.233, 1.348, -3.117], [0.0, 0.0, -3.117], [-2.078, 1.348, -3.117], [-8.311, 4.554, -1.039], [-4.156, 4.554, -1.039], [0.0, 4.554, -1.039], [-10.389, 2.951, -1.039], [-6.233, 2.951, -1.039], [-2.078, 2.951, -1.039], [-8.311, 0.0, 1.039], [-10.389, 1.348, 1.039], [-4.156, 0.0, 1.039], [-6.233, 1.348, 1.039], [0.0, 0.0, 1.039], [-2.078, 1.348, 1.039], [-8.311, 4.554, 3.117], [-4.156, 4.554, 3.117], [0.0, 4.554, 3.117], [-10.389, 2.951, 3.117], [-6.233, 2.951, 3.117], [-2.078, 2.951, 3.117], [-8.311, 0.0, 5.194], [-10.389, 1.348, 5.194], [-4.156, 0.0, 5.194], [-6.233, 1.348, 5.194], [0.0, 0.0, 5.194], [-2.078, 1.348, 5.194], [-4.194, 4.468, 7.192], [-12.458, 4.58, 7.278], [-8.303, 4.594, 7.348], [-10.382, 3.011, 7.222], [-2.062, 2.979, 7.26], [-6.283, 2.9, 7.302], [-4.09, 5.738, 9.253], [-2.088, 1.261, 9.262], [-12.462, 5.902, 9.367], [-8.371, 6.046, 9.392], [-10.431, 1.472, 9.327], [-6.166, 1.268, 9.378], [-5.892, 2.92, 11.393], [-3.85, 4.621, 11.467], [-12.362, 4.715, 11.57], [-10.463, 2.878, 11.567], [-8.851, 5.286, 11.785], [-2.762, 1.735, 11.724], [-1.691, 3.696, 12.962], [-11.056, 0.462, 12.946], [-4.674, 0.514, 13.012], [-7.954, 3.276, 13.021], [-8.676, 1.064, 13.506], [-0.192, 2.139, 13.919], [-6.209, 1.986, 14.046], [-3.846, 2.71, 14.548], [-10.274, 2.658, 14.504], [-0.722, 5.81, 14.61], [-6.965, 5.621, 14.611], [-4.606, 4.935, 14.865], [-10.952, 4.938, 14.906], [-2.168, 4.048, 15.445], [-8.498, 3.956, 15.477], [-6.113, 3.367, 16.085], [-12.352, 3.423, 16.179], [-3.018, 0.344, 16.137], [-9.3, 0.358, 16.048], [-0.664, 1.098, 16.613], [-6.904, 1.057, 16.595], [-4.438, 2.024, 17.098], [-10.691, 2.019, 17.148], [-2.132, 2.682, 17.612], [-8.376, 2.649, 17.579], [-11.478, 5.676, 17.794], [-5.27, 5.632, 17.726], [-2.91, 4.97, 18.18], [-9.147, 4.958, 18.127], [-0.477, 4.027, 18.742], [-6.733, 4.012, 18.723], [-4.351, 3.347, 19.208], [-10.567, 3.368, 19.236], [-1.289, 0.422, 19.324], [-7.553, 0.411, 19.302], [-11.388, 1.076, 19.851], [-5.176, 1.069, 19.754], [-2.722, 2.033, 20.378], [-8.981, 2.004, 20.418], [-0.38, 2.728, 20.788], [-6.632, 2.682, 20.763], [-9.756, 5.604, 20.99], [-3.544, 5.615, 20.862], [-1.184, 5.018, 21.433], [-7.433, 4.951, 21.381], [-11.24, 4.026, 22.012], [-4.985, 4.022, 21.898], [-2.597, 3.37, 22.441], [-8.861, 3.31, 22.477]]}, "structure_relaxed_in_r2scan": {"lattice_angstrom": [[0.0, 5.901, 0.0], [-12.467, 0.0, 0.0], [-3.321, 0.176, 38.561]], "species": ["Pt", "Pt", "Si", "Si", "Si", "Si", "Pt", "Pt", "Pt", "Pt", "Si", "Si", "Al", "Si", "Pt", "Pt", "Pt", "Pt", "Al", "As", "As", "Al", "Al", "As", "As", "In", "As", "As", "In", "In", "Al", "Al", "Al", "As", "As", "As", "As", "As", "As", "In", "In", "In", "Al", "As", "Al", "As", "Al", "As", "As", "As", "As", "In", "In", "In", "Al", "As", "Al", "As", "Al", "As", "As", "As", "As", "In", "In", "In", "Al", "As", "Al", "As", "Al", "As", "As", "As", "As", "In", "In", "In", "Al", "As", "Al", "Al", "As", "As", "In", "As", "As", "In", "As", "In", "Pt", "Pt", "Pt", "Pt", "Si", "Si", "Si", "Pt", "Pt", "Pt", "Pt", "Si", "Si", "Si", "Si", "Pt", "Pt", "Pt", "Pt", "Si", "Si", "Si", "Si", "Pt", "Pt", "Pt", "Pt", "Si", "Si", "Si", "Si", "Pt", "Pt", "Pt", "Pt", "Si", "Si", "Si", "Si", "Pt", "Pt", "Pt", "Pt", "Si", "Si", "Si", "Si", "Pt", "Pt"], "cartesian_positions_angstrom": [[-8.605, 0.237, -16.065], [-2.43, 0.212, -16.154], [-0.069, 0.907, -15.644], [-6.276, 0.857, -15.541], [-3.873, 1.792, -14.976], [-10.126, 1.908, -14.762], [-10.841, 5.547, -14.66], [-1.592, 2.526, -14.752], [-7.804, 2.542, -14.611], [-4.571, 5.443, -14.503], [-8.516, 4.794, -14.018], [-2.267, 4.765, -14.021], [-12.314, 3.801, -13.628], [-6.101, 3.814, -13.448], [-0.673, 0.324, -13.174], [-3.764, 3.228, -12.987], [-6.812, 6.031, -12.963], [-10.074, 3.495, -12.814], [-4.304, 5.687, -11.817], [-2.418, 1.447, -11.763], [-5.841, 2.104, -11.754], [-11.573, 5.272, -11.518], [-8.687, 5.569, -11.456], [-10.363, 1.529, -11.319], [-4.123, 4.675, -9.458], [-2.095, 2.921, -9.548], [-12.451, 4.508, -9.332], [-8.365, 4.536, -9.241], [-6.193, 3.095, -9.313], [-10.415, 2.892, -9.109], [-4.12, 5.921, -7.304], [-0.042, 5.886, -7.279], [-8.274, 5.917, -7.238], [-2.072, 1.406, -7.342], [-6.207, 1.372, -7.322], [-10.395, 1.245, -7.147], [-8.311, 4.554, -5.194], [-4.156, 4.554, -5.194], [0.0, 4.554, -5.194], [-10.389, 2.951, -5.194], [-6.233, 2.951, -5.194], [-2.078, 2.951, -5.194], [-8.311, 0.0, -3.117], [-10.389, 1.348, -3.117], [-4.156, 0.0, -3.117], [-6.233, 1.348, -3.117], [0.0, 0.0, -3.117], [-2.078, 1.348, -3.117], [-8.311, 4.554, -1.039], [-4.156, 4.554, -1.039], [0.0, 4.554, -1.039], [-10.389, 2.951, -1.039], [-6.233, 2.951, -1.039], [-2.078, 2.951, -1.039], [-8.311, 0.0, 1.039], [-10.389, 1.348, 1.039], [-4.156, 0.0, 1.039], [-6.233, 1.348, 1.039], [0.0, 0.0, 1.039], [-2.078, 1.348, 1.039], [-8.311, 4.554, 3.117], [-4.156, 4.554, 3.117], [0.0, 4.554, 3.117], [-10.389, 2.951, 3.117], [-6.233, 2.951, 3.117], [-2.078, 2.951, 3.117], [-8.311, 0.0, 5.194], [-10.389, 1.348, 5.194], [-4.156, 0.0, 5.194], [-6.233, 1.348, 5.194], [0.0, 0.0, 5.194], [-2.078, 1.348, 5.194], [-4.19, 4.477, 7.19], [-12.461, 4.584, 7.28], [-8.308, 4.596, 7.347], [-10.388, 3.002, 7.24], [-2.062, 2.982, 7.268], [-6.279, 2.914, 7.292], [-4.075, 5.766, 9.249], [-2.092, 1.305, 9.289], [-12.483, 5.911, 9.375], [-8.355, 6.054, 9.402], [-10.431, 1.455, 9.344], [-6.156, 1.279, 9.347], [-5.845, 2.863, 11.425], [-3.856, 4.608, 11.422], [-12.391, 4.723, 11.565], [-10.5, 2.888, 11.59], [-8.803, 5.263, 11.774], [-2.754, 1.661, 11.806], [-1.672, 3.665, 12.97], [-11.036, 0.423, 12.956], [-4.738, 0.461, 13.001], [-7.93, 3.251, 13.045], [-8.688, 1.054, 13.496], [-0.2, 2.107, 13.893], [-6.21, 1.954, 14.047], [-3.845, 2.705, 14.517], [-10.302, 2.673, 14.461], [-0.734, 5.804, 14.609], [-7.001, 5.611, 14.629], [-4.64, 4.906, 14.858], [-10.983, 4.934, 14.937], [-2.191, 4.051, 15.427], [-8.538, 3.941, 15.495], [-6.131, 3.325, 16.048], [-12.368, 3.379, 16.15], [-3.05, 0.339, 16.108], [-9.328, 0.369, 16.029], [-0.706, 1.08, 16.614], [-6.942, 1.034, 16.626], [-4.456, 2.022, 17.109], [-10.7, 2.025, 17.175], [-2.151, 2.697, 17.578], [-8.381, 2.662, 17.584], [-11.497, 5.649, 17.726], [-5.277, 5.611, 17.695], [-2.926, 4.973, 18.155], [-9.168, 4.966, 18.121], [-0.477, 4.002, 18.718], [-6.715, 3.989, 18.706], [-4.329, 3.347, 19.223], [-10.558, 3.37, 19.262], [-1.29, 0.416, 19.273], [-7.55, 0.404, 19.252], [-11.389, 1.053, 19.79], [-5.161, 1.041, 19.737], [-2.689, 2.038, 20.349], [-8.943, 2.022, 20.391], [-0.353, 2.701, 20.786], [-6.616, 2.666, 20.748], [-9.734, 5.631, 20.931], [-3.501, 5.63, 20.864], [-1.146, 5.021, 21.387], [-7.406, 4.962, 21.333], [-11.171, 4.001, 21.907], [-4.94, 4.006, 21.831], [-2.53, 3.348, 22.422], [-8.807, 3.335, 22.473]]}}, {"contact_face": "(010)", "contact_strains_percent": [5.1, 4.8], "area_angstrom2": 73.6, "formula": "Al19As36In19Pt36Si32", "electron_barrier_eV": 0.59, "hole_barrier_eV": 0.77, "interface_energy_J_per_m2": 0.83, "rough_electron_barriers_at_the_semiconductors_upper_and_lower_faces_from_the_field_in_its_middle_eV": [0.66, 0.53], "k_mesh": [4, 2, 1], "largest_force_eV_per_angstrom": 0.115, "relaxation_settled": true, "thickest_mixed_layer_angstrom": 0.1, "contact_atoms": 68, "contact_atoms_over_3.6_angstrom_from_the_semiconductors": 45, "structure_from_the_learned_potential": {"lattice_angstrom": [[0.0, 5.901, 0.0], [-12.467, 0.0, 0.0], [1.791, -2.743, 40.334]], "species": ["Pt", "Pt", "Pt", "Pt", "Si", "Si", "Si", "Si", "Pt", "Pt", "Pt", "Si", "Pt", "Si", "In", "Al", "As", "As", "Al", "As", "Al", "As", "As", "As", "In", "In", "In", "Al", "Al", "Al", "As", "As", "As", "As", "As", "As", "In", "In", "In", "Al", "As", "Al", "As", "Al", "As", "As", "As", "As", "In", "In", "In", "Al", "As", "Al", "As", "Al", "As", "As", "As", "As", "In", "In", "In", "Al", "As", "Al", "As", "Al", "As", "As", "As", "As", "In", "In", "In", "Al", "As", "Al", "Al", "As", "As", "As", "In", "In", "As", "As", "In", "Si", "Al", "Si", "Pt", "Pt", "Pt", "Pt", "Si", "Pt", "Pt", "Si", "Si", "Pt", "Si", "Pt", "Pt", "Pt", "Si", "Si", "Si", "Si", "Pt", "Pt", "Si", "Si", "Pt", "Pt", "Pt", "Pt", "Si", "Si", "Pt", "Pt", "Si", "Si", "Si", "Si", "Pt", "Pt", "Si", "Si", "Pt", "Pt", "Pt", "Pt", "Si", "Si", "Pt", "Pt", "Si", "Si", "Si", "Si", "Pt", "Pt"], "cartesian_positions_angstrom": [[-8.294, 5.507, -15.163], [-8.993, 2.657, -15.141], [-2.734, 2.383, -15.181], [-2.08, 5.425, -15.164], [-0.495, 3.51, -15.065], [-10.491, 0.674, -15.021], [-4.397, 0.47, -14.992], [-6.725, 3.62, -14.89], [-12.123, 5.352, -13.741], [-5.316, 2.231, -13.656], [-11.386, 2.428, -13.59], [-1.174, 1.364, -13.542], [-5.857, 5.316, -13.403], [-9.843, 4.373, -13.404], [-3.362, 4.001, -13.039], [-8.457, 5.727, -11.718], [-6.339, 1.349, -11.595], [-10.386, 1.45, -11.452], [-4.266, 5.881, -11.284], [-2.074, 1.238, -11.346], [-12.326, 5.848, -11.296], [-8.294, 4.642, -9.432], [-4.191, 4.525, -9.252], [-12.406, 4.501, -9.27], [-6.294, 2.957, -9.384], [-10.295, 2.966, -9.349], [-2.064, 3.011, -9.365], [-8.309, 5.889, -7.284], [-12.46, 5.92, -7.254], [-4.167, 5.92, -7.233], [-6.25, 1.353, -7.3], [-2.082, 1.351, -7.303], [-10.368, 1.346, -7.278], [-8.311, 4.554, -5.194], [-4.156, 4.554, -5.194], [0.0, 4.554, -5.194], [-10.389, 2.951, -5.194], [-6.233, 2.951, -5.194], [-2.078, 2.951, -5.194], [-8.311, 0.0, -3.117], [-10.389, 1.348, -3.117], [-4.156, 0.0, -3.117], [-6.233, 1.348, -3.117], [0.0, 0.0, -3.117], [-2.078, 1.348, -3.117], [-8.311, 4.554, -1.039], [-4.156, 4.554, -1.039], [0.0, 4.554, -1.039], [-10.389, 2.951, -1.039], [-6.233, 2.951, -1.039], [-2.078, 2.951, -1.039], [-8.311, 0.0, 1.039], [-10.389, 1.348, 1.039], [-4.156, 0.0, 1.039], [-6.233, 1.348, 1.039], [0.0, 0.0, 1.039], [-2.078, 1.348, 1.039], [-8.311, 4.554, 3.117], [-4.156, 4.554, 3.117], [0.0, 4.554, 3.117], [-10.389, 2.951, 3.117], [-6.233, 2.951, 3.117], [-2.078, 2.951, 3.117], [-8.311, 0.0, 5.194], [-10.389, 1.348, 5.194], [-4.156, 0.0, 5.194], [-6.233, 1.348, 5.194], [0.0, 0.0, 5.194], [-2.078, 1.348, 5.194], [-0.008, 4.533, 7.256], [-8.268, 4.555, 7.268], [-4.196, 4.559, 7.279], [-10.366, 2.975, 7.258], [-2.113, 2.963, 7.266], [-6.23, 2.904, 7.322], [-0.024, 5.914, 9.299], [-10.364, 1.261, 9.258], [-4.241, 5.916, 9.35], [-8.229, 5.929, 9.332], [-2.13, 1.276, 9.284], [-6.227, 1.468, 9.53], [-12.462, 4.379, 11.219], [-10.219, 2.925, 11.211], [-2.127, 2.844, 11.346], [-8.323, 4.728, 11.461], [-4.131, 4.6, 11.498], [-6.274, 3.008, 11.84], [-11.838, 4.533, 13.492], [-8.059, 1.578, 13.504], [-1.874, 1.465, 13.571], [-9.586, 5.517, 13.594], [-3.34, 5.485, 13.673], [-4.087, 2.526, 13.655], [-10.378, 2.608, 13.868], [-4.97, 0.725, 14.966], [-0.889, 5.552, 15.096], [-0.394, 2.613, 15.16], [-11.107, 0.708, 15.1], [-2.627, 3.694, 15.114], [-6.515, 2.704, 15.195], [-8.738, 3.812, 15.112], [-7.228, 5.719, 15.325], [-3.424, 5.68, 16.691], [-9.679, 5.69, 16.896], [-1.772, 1.606, 16.853], [-7.956, 1.621, 16.819], [-11.947, 4.548, 16.838], [-5.708, 4.525, 16.757], [-4.06, 2.729, 16.907], [-10.26, 2.741, 16.812], [-4.828, 0.768, 18.463], [-11.114, 0.814, 18.518], [-0.28, 2.625, 18.523], [-6.515, 2.586, 18.547], [-0.976, 5.572, 18.477], [-7.15, 5.533, 18.476], [-2.616, 3.761, 18.527], [-8.839, 3.732, 18.517], [-3.392, 5.716, 20.204], [-9.63, 5.711, 20.179], [-1.746, 1.627, 20.217], [-7.977, 1.602, 20.208], [-11.982, 4.58, 20.2], [-5.727, 4.584, 20.219], [-4.052, 2.768, 20.231], [-10.303, 2.776, 20.228], [-4.827, 0.782, 21.945], [-11.08, 0.795, 21.882], [-0.28, 2.59, 21.922], [-6.511, 2.604, 21.863], [-0.962, 5.562, 21.919], [-7.171, 5.557, 21.946], [-2.612, 3.76, 21.919], [-8.818, 3.748, 21.902], [-3.448, 5.691, 23.71], [-9.686, 5.686, 23.567], [-1.771, 1.591, 23.612], [-7.94, 1.611, 23.578], [-11.925, 4.513, 23.524], [-5.715, 4.602, 23.694], [-4.065, 2.749, 23.557], [-10.2, 2.73, 23.611]]}, "structure_relaxed_in_r2scan": {"lattice_angstrom": [[0.0, 5.901, 0.0], [-12.467, 0.0, 0.0], [1.751, -2.738, 40.349]], "species": ["Pt", "Pt", "Pt", "Pt", "Si", "Si", "Si", "Si", "Pt", "Pt", "Pt", "Si", "Pt", "Si", "In", "Al", "As", "As", "Al", "As", "Al", "As", "As", "As", "In", "In", "In", "Al", "Al", "Al", "As", "As", "As", "As", "As", "As", "In", "In", "In", "Al", "As", "Al", "As", "Al", "As", "As", "As", "As", "In", "In", "In", "Al", "As", "Al", "As", "Al", "As", "As", "As", "As", "In", "In", "In", "Al", "As", "Al", "As", "Al", "As", "As", "As", "As", "In", "In", "In", "Al", "As", "Al", "Al", "As", "As", "As", "In", "In", "As", "As", "In", "Si", "Al", "Si", "Pt", "Pt", "Pt", "Pt", "Si", "Pt", "Pt", "Si", "Si", "Pt", "Si", "Pt", "Pt", "Pt", "Si", "Si", "Si", "Si", "Pt", "Pt", "Si", "Si", "Pt", "Pt", "Pt", "Pt", "Si", "Si", "Pt", "Pt", "Si", "Si", "Si", "Si", "Pt", "Pt", "Si", "Si", "Pt", "Pt", "Pt", "Pt", "Si", "Si", "Pt", "Pt", "Si", "Si", "Si", "Si", "Pt", "Pt"], "cartesian_positions_angstrom": [[-8.261, 5.51, -15.182], [-8.927, 2.674, -15.155], [-2.692, 2.391, -15.202], [-2.074, 5.431, -15.107], [-0.485, 3.538, -15.051], [-10.458, 0.695, -15.021], [-4.378, 0.494, -15.012], [-6.655, 3.653, -14.949], [-12.08, 5.364, -13.729], [-5.324, 2.246, -13.654], [-11.38, 2.449, -13.603], [-1.169, 1.369, -13.544], [-5.743, 5.299, -13.394], [-9.794, 4.391, -13.438], [-3.299, 3.961, -13.008], [-8.555, 5.75, -11.656], [-6.407, 1.31, -11.63], [-10.447, 1.464, -11.43], [-4.292, 5.888, -11.281], [-2.108, 1.245, -11.357], [-12.371, 5.847, -11.29], [-8.302, 4.633, -9.413], [-4.207, 4.511, -9.267], [-12.433, 4.496, -9.267], [-6.301, 2.928, -9.427], [-10.312, 2.97, -9.325], [-2.078, 2.994, -9.359], [-8.303, 5.897, -7.278], [-12.471, 5.915, -7.255], [-4.182, 5.913, -7.241], [-6.25, 1.368, -7.303], [-2.094, 1.348, -7.297], [-10.377, 1.341, -7.272], [-8.311, 4.554, -5.194], [-4.156, 4.554, -5.194], [0.0, 4.554, -5.194], [-10.389, 2.951, -5.194], [-6.233, 2.951, -5.194], [-2.078, 2.951, -5.194], [-8.311, 0.0, -3.117], [-10.389, 1.348, -3.117], [-4.156, 0.0, -3.117], [-6.233, 1.348, -3.117], [0.0, 0.0, -3.117], [-2.078, 1.348, -3.117], [-8.311, 4.554, -1.039], [-4.156, 4.554, -1.039], [0.0, 4.554, -1.039], [-10.389, 2.951, -1.039], [-6.233, 2.951, -1.039], [-2.078, 2.951, -1.039], [-8.311, 0.0, 1.039], [-10.389, 1.348, 1.039], [-4.156, 0.0, 1.039], [-6.233, 1.348, 1.039], [0.0, 0.0, 1.039], [-2.078, 1.348, 1.039], [-8.311, 4.554, 3.117], [-4.156, 4.554, 3.117], [0.0, 4.554, 3.117], [-10.389, 2.951, 3.117], [-6.233, 2.951, 3.117], [-2.078, 2.951, 3.117], [-8.311, 0.0, 5.194], [-10.389, 1.348, 5.194], [-4.156, 0.0, 5.194], [-6.233, 1.348, 5.194], [0.0, 0.0, 5.194], [-2.078, 1.348, 5.194], [-0.011, 4.522, 7.243], [-8.272, 4.545, 7.266], [-4.199, 4.559, 7.294], [-10.368, 2.97, 7.26], [-2.122, 2.97, 7.252], [-6.227, 2.905, 7.316], [-0.025, 5.909, 9.277], [-10.371, 1.25, 9.247], [-4.24, 5.901, 9.384], [-8.237, 5.917, 9.328], [-2.136, 1.262, 9.247], [-6.234, 1.457, 9.51], [-12.461, 4.378, 11.189], [-10.223, 2.917, 11.2], [-2.083, 2.822, 11.296], [-8.342, 4.715, 11.444], [-4.138, 4.522, 11.543], [-6.334, 2.96, 11.811], [-11.843, 4.519, 13.459], [-8.023, 1.586, 13.593], [-1.855, 1.41, 13.512], [-9.589, 5.521, 13.635], [-3.408, 5.505, 13.703], [-4.058, 2.534, 13.547], [-10.344, 2.631, 13.875], [-4.948, 0.83, 15.014], [-0.88, 5.541, 15.058], [-0.415, 2.619, 15.089], [-11.143, 0.743, 15.066], [-2.646, 3.678, 15.094], [-6.496, 2.729, 15.32], [-8.708, 3.826, 15.125], [-7.191, 5.748, 15.34], [-3.399, 5.723, 16.691], [-9.715, 5.707, 16.832], [-1.729, 1.643, 16.857], [-7.966, 1.617, 16.862], [-11.965, 4.526, 16.822], [-5.647, 4.569, 16.756], [-4.042, 2.748, 16.929], [-10.253, 2.749, 16.827], [-4.815, 0.793, 18.46], [-11.085, 0.817, 18.512], [-0.275, 2.608, 18.585], [-6.553, 2.578, 18.605], [-0.97, 5.575, 18.474], [-7.124, 5.535, 18.436], [-2.596, 3.78, 18.532], [-8.836, 3.769, 18.516], [-3.425, 5.714, 20.218], [-9.646, 5.716, 20.215], [-1.763, 1.581, 20.214], [-8.003, 1.585, 20.224], [-11.995, 4.596, 20.213], [-5.768, 4.57, 20.221], [-4.034, 2.778, 20.207], [-10.279, 2.786, 20.211], [-4.837, 0.792, 21.95], [-11.078, 0.812, 21.909], [-0.275, 2.592, 21.84], [-6.524, 2.593, 21.836], [-0.968, 5.545, 21.976], [-7.149, 5.549, 21.998], [-2.618, 3.75, 21.903], [-8.821, 3.769, 21.9], [-3.451, 5.728, 23.704], [-9.724, 5.702, 23.617], [-1.737, 1.634, 23.598], [-7.93, 1.613, 23.573], [-11.931, 4.474, 23.548], [-5.686, 4.611, 23.717], [-4.055, 2.766, 23.562], [-10.184, 2.736, 23.612]]}}, {"contact_face": "(010)", "contact_strains_percent": [3.0, -4.9], "area_angstrom2": 98.1, "formula": "Al24As51In28Pt48Si41", "electron_barrier_eV": 0.57, "hole_barrier_eV": 0.79, "interface_energy_J_per_m2": 1.0, "k_mesh": [4, 2, 1], "largest_force_eV_per_angstrom": 0.048, "relaxation_settled": true, "thickest_mixed_layer_angstrom": 0.8, "contact_atoms": 89, "contact_atoms_over_3.6_angstrom_from_the_semiconductors": 51, "structure_from_the_learned_potential": {"lattice_angstrom": [[-8.311, 0.0, 0.0], [-4.156, -11.803, 0.0], [1.924, -3.338, 40.473]], "species": ["Pt", "Pt", "Si", "Si", "Pt", "Si", "Pt", "Pt", "Si", "Si", "Pt", "Si", "Pt", "Pt", "Pt", "Pt", "Si", "Pt", "Si", "Si", "In", "In", "As", "Pt", "As", "As", "In", "As", "In", "As", "As", "Al", "As", "Al", "Al", "Al", "As", "As", "In", "As", "As", "In", "In", "As", "In", "Al", "Al", "Al", "Al", "As", "As", "As", "As", "As", "As", "As", "As", "In", "In", "In", "In", "Al", "As", "Al", "As", "Al", "As", "Al", "As", "As", "As", "As", "As", "In", "In", "In", "In", "Al", "As", "Al", "As", "Al", "As", "Al", "As", "As", "As", "As", "As", "In", "In", "In", "In", "Al", "As", "Al", "As", "Al", "As", "Al", "As", "As", "As", "As", "As", "In", "In", "In", "In", "Al", "Al", "Al", "Al", "As", "As", "As", "As", "As", "As", "As", "In", "In", "In", "In", "Pt", "Si", "Si", "Pt", "Pt", "Pt", "Pt", "Pt", "Si", "Pt", "Pt", "Si", "Si", "Si", "Si", "Si", "Pt", "Pt", "Pt", "Pt", "Pt", "Pt", "Pt", "Si", "Si", "Si", "Si", "Si", "Si", "Pt", "Pt", "Pt", "Pt", "Pt", "Pt", "Si", "Si", "Si", "Si", "Si", "Si", "Pt", "Pt", "Pt", "Pt", "Pt", "Pt", "Si", "Si", "Si", "Si", "Si", "Si", "Pt", "Pt", "Pt", "Pt", "Pt", "Pt", "Si", "Si", "Si", "Si", "Si", "Si", "Pt", "Pt", "Pt"], "cartesian_positions_angstrom": [[-7.82, -7.25, -17.02], [-12.24, -11.265, -16.936], [-4.071, -1.165, -16.818], [-8.731, -9.483, -16.802], [-2.126, -5.897, -16.835], [-4.683, -5.858, -16.864], [-6.426, -1.9, -16.793], [-6.308, -9.689, -16.83], [-8.952, -1.733, -16.78], [-8.24, -4.888, -16.792], [-3.911, -3.575, -16.638], [-4.151, -8.618, -16.533], [-10.584, -9.656, -15.394], [-7.978, -11.179, -15.156], [-5.745, -7.116, -15.122], [-8.218, -3.321, -15.069], [-5.505, -11.418, -15.089], [-2.365, -1.777, -14.985], [-10.183, -7.354, -14.939], [-6.077, -0.4, -14.914], [-5.789, -4.208, -14.512], [-2.377, -4.43, -14.342], [-8.039, -6.95, -13.723], [-12.01, -11.237, -13.579], [-3.814, -6.792, -13.524], [-4.385, -1.391, -13.46], [-5.438, -9.149, -13.354], [-8.821, -1.764, -13.204], [-8.813, -9.433, -13.246], [-6.086, -4.474, -11.684], [-1.988, -4.527, -11.573], [-8.183, -5.801, -11.488], [-10.47, -10.541, -11.495], [-0.37, -0.069, -11.323], [-4.284, -0.135, -11.3], [-4.06, -5.812, -11.264], [-6.484, -10.395, -11.223], [-8.339, -7.172, -9.398], [-6.199, -3.002, -9.485], [-8.26, -1.366, -9.306], [-4.163, -7.259, -9.292], [-10.393, -8.836, -9.419], [-2.01, -2.982, -9.43], [-4.118, -1.433, -9.262], [-6.298, -8.766, -9.197], [-8.33, -5.89, -7.268], [-4.162, -5.878, -7.244], [-8.277, 0.008, -7.251], [-4.155, -0.009, -7.248], [-6.252, -4.542, -7.324], [-10.365, -10.435, -7.31], [-2.081, -4.54, -7.298], [-6.222, -10.484, -7.236], [-8.311, -7.249, -5.194], [-4.156, -7.249, -5.194], [-4.156, -1.348, -5.194], [-8.311, -1.348, -5.194], [-10.389, -8.852, -5.194], [-6.233, -8.852, -5.194], [-6.233, -2.951, -5.194], [-2.078, -2.951, -5.194], [-8.311, -5.901, -3.117], [-10.389, -10.455, -3.117], [-4.156, -5.901, -3.117], [-6.233, -10.455, -3.117], [-4.156, 0.0, -3.117], [-6.233, -4.554, -3.117], [0.0, 0.0, -3.117], [-2.078, -4.554, -3.117], [-8.311, -7.249, -1.039], [-4.156, -7.249, -1.039], [-4.156, -1.348, -1.039], [-8.311, -1.348, -1.039], [-10.389, -8.852, -1.039], [-6.233, -8.852, -1.039], [-6.233, -2.951, -1.039], [-2.078, -2.951, -1.039], [-8.311, -5.901, 1.039], [-10.389, -10.455, 1.039], [-4.156, -5.901, 1.039], [-6.233, -10.455, 1.039], [-4.156, 0.0, 1.039], [-6.233, -4.554, 1.039], [0.0, 0.0, 1.039], [-2.078, -4.554, 1.039], [-8.311, -7.249, 3.117], [-4.156, -7.249, 3.117], [-4.156, -1.348, 3.117], [-8.311, -1.348, 3.117], [-10.389, -8.852, 3.117], [-6.233, -8.852, 3.117], [-6.233, -2.951, 3.117], [-2.078, -2.951, 3.117], [-8.311, -5.901, 5.194], [-10.389, -10.455, 5.194], [-4.156, -5.901, 5.194], [-6.233, -10.455, 5.194], [-4.156, 0.0, 5.194], [-6.233, -4.554, 5.194], [0.0, 0.0, 5.194], [-2.078, -4.554, 5.194], [-8.307, -7.418, 7.136], [-4.18, -7.324, 7.19], [-8.295, -1.347, 7.257], [-4.19, -1.298, 7.267], [-2.101, -2.865, 7.247], [-6.226, -2.967, 7.312], [-10.435, -8.92, 7.336], [-6.211, -9.006, 7.457], [-8.286, -5.896, 8.989], [-0.066, 0.152, 9.161], [-4.124, -5.776, 9.058], [-4.205, 0.01, 9.352], [-2.007, -4.489, 9.291], [-6.254, -4.571, 9.38], [-10.458, -10.422, 9.562], [-6.255, -10.519, 9.86], [-3.832, -7.046, 11.111], [-8.385, -7.11, 11.154], [-4.383, -1.566, 11.254], [-2.09, -4.102, 11.945], [-11.233, -9.446, 12.034], [-7.006, -5.045, 12.089], [-5.96, -8.062, 12.293], [-5.704, -10.721, 12.556], [-6.183, -0.565, 12.566], [-2.623, -1.028, 12.772], [-10.242, -6.724, 12.855], [-8.424, -1.406, 12.698], [-4.391, -5.295, 12.873], [-8.45, -9.105, 12.782], [-5.931, -2.86, 13.007], [-7.528, -10.763, 14.294], [-10.112, -10.711, 14.268], [-1.919, -2.792, 14.324], [-0.01, 0.327, 14.377], [-4.208, -3.646, 14.538], [-8.454, -7.52, 14.499], [-7.709, -2.972, 14.523], [-3.573, -6.866, 14.622], [-8.688, -5.154, 14.704], [-4.468, -9.112, 14.631], [-4.322, -1.238, 14.731], [-6.146, -6.652, 14.684], [-8.692, -9.147, 16.257], [-4.461, -5.167, 16.378], [-8.604, -1.243, 16.184], [-2.117, -4.294, 16.253], [-6.232, -0.34, 16.184], [-6.31, -8.304, 16.316], [-6.975, -5.008, 16.385], [-2.748, -1.116, 16.461], [-11.142, -8.972, 16.337], [-10.257, -6.688, 16.535], [-6.055, -2.729, 16.432], [-6.089, -10.648, 16.372], [-1.812, -2.79, 18.071], [-10.195, -10.693, 18.086], [-6.036, -6.757, 18.142], [-8.396, -7.618, 18.117], [-4.181, -3.637, 18.182], [-8.369, 0.236, 18.101], [-3.576, -6.906, 18.258], [-7.665, -2.951, 18.211], [-7.713, -10.821, 18.173], [-8.555, -5.23, 18.283], [-4.432, -1.299, 18.326], [-4.443, -9.194, 18.206], [-8.66, -9.16, 19.939], [-4.498, -5.176, 19.972], [-8.661, -1.273, 19.953], [-2.138, -4.322, 19.955], [-6.267, -0.397, 19.985], [-6.302, -8.27, 19.992], [-6.973, -5.049, 20.079], [-2.798, -1.103, 20.067], [-11.087, -8.972, 19.966], [-10.246, -6.688, 20.075], [-6.094, -2.762, 20.108], [-6.078, -10.635, 20.011], [-1.886, -2.844, 21.83], [-10.123, -10.739, 21.852], [-6.021, -6.715, 21.783], [-8.397, -7.637, 21.846], [-4.268, -3.706, 21.886], [-8.343, 0.275, 21.789], [-3.512, -6.898, 21.945], [-7.777, -2.947, 21.839], [-7.666, -10.818, 21.847], [-8.658, -5.279, 21.907], [-4.334, -1.317, 21.905], [-4.378, -9.119, 21.714]]}, "structure_relaxed_in_r2scan": {"lattice_angstrom": [[-8.311, 0.0, 0.0], [-4.156, -11.803, 0.0], [1.932, -3.336, 40.527]], "species": ["Pt", "Pt", "Si", "Si", "Pt", "Si", "Pt", "Pt", "Si", "Si", "Pt", "Si", "Pt", "Pt", "Pt", "Pt", "Si", "Pt", "Si", "Si", "In", "In", "As", "Pt", "As", "As", "In", "As", "In", "As", "As", "Al", "As", "Al", "Al", "Al", "As", "As", "In", "As", "As", "In", "In", "As", "In", "Al", "Al", "Al", "Al", "As", "As", "As", "As", "As", "As", "As", "As", "In", "In", "In", "In", "Al", "As", "Al", "As", "Al", "As", "Al", "As", "As", "As", "As", "As", "In", "In", "In", "In", "Al", "As", "Al", "As", "Al", "As", "Al", "As", "As", "As", "As", "As", "In", "In", "In", "In", "Al", "As", "Al", "As", "Al", "As", "Al", "As", "As", "As", "As", "As", "In", "In", "In", "In", "Al", "Al", "Al", "Al", "As", "As", "As", "As", "As", "As", "As", "In", "In", "In", "In", "Pt", "Si", "Si", "Pt", "Pt", "Pt", "Pt", "Pt", "Si", "Pt", "Pt", "Si", "Si", "Si", "Si", "Si", "Pt", "Pt", "Pt", "Pt", "Pt", "Pt", "Pt", "Si", "Si", "Si", "Si", "Si", "Si", "Pt", "Pt", "Pt", "Pt", "Pt", "Pt", "Si", "Si", "Si", "Si", "Si", "Si", "Pt", "Pt", "Pt", "Pt", "Pt", "Pt", "Si", "Si", "Si", "Si", "Si", "Si", "Pt", "Pt", "Pt", "Pt", "Pt", "Pt", "Si", "Si", "Si", "Si", "Si", "Si", "Pt", "Pt", "Pt"], "cartesian_positions_angstrom": [[-7.879, -7.245, -17.021], [-12.236, -11.272, -16.938], [-4.04, -1.153, -16.856], [-8.759, -9.49, -16.856], [-2.135, -5.889, -16.838], [-4.655, -5.875, -16.849], [-6.416, -1.866, -16.893], [-6.323, -9.685, -16.888], [-8.949, -1.73, -16.792], [-8.246, -4.879, -16.806], [-3.886, -3.579, -16.734], [-4.163, -8.644, -16.56], [-10.577, -9.641, -15.422], [-8.002, -11.165, -15.19], [-5.791, -7.085, -15.152], [-8.219, -3.298, -15.107], [-5.542, -11.368, -15.093], [-2.368, -1.755, -15.017], [-10.218, -7.354, -14.925], [-6.088, -0.398, -14.972], [-5.803, -4.198, -14.495], [-2.346, -4.42, -14.343], [-8.044, -6.948, -13.728], [-12.002, -11.272, -13.648], [-3.866, -6.824, -13.499], [-4.358, -1.37, -13.481], [-5.339, -9.148, -13.322], [-8.842, -1.795, -13.206], [-8.763, -9.448, -13.258], [-6.088, -4.469, -11.652], [-1.983, -4.535, -11.56], [-8.172, -5.811, -11.486], [-10.453, -10.515, -11.504], [-0.344, -0.046, -11.369], [-4.29, -0.14, -11.299], [-4.074, -5.815, -11.258], [-6.49, -10.402, -11.225], [-8.335, -7.174, -9.388], [-6.22, -2.993, -9.467], [-8.268, -1.34, -9.326], [-4.164, -7.273, -9.288], [-10.385, -8.835, -9.431], [-2.005, -2.973, -9.435], [-4.128, -1.444, -9.258], [-6.301, -8.777, -9.205], [-8.333, -5.886, -7.272], [-4.161, -5.881, -7.254], [-8.276, 0.014, -7.26], [-4.154, -0.005, -7.256], [-6.253, -4.54, -7.313], [-10.363, -10.424, -7.311], [-2.084, -4.531, -7.297], [-6.223, -10.476, -7.23], [-8.311, -7.249, -5.194], [-4.156, -7.249, -5.194], [-4.156, -1.348, -5.194], [-8.311, -1.348, -5.194], [-10.389, -8.852, -5.194], [-6.233, -8.852, -5.194], [-6.233, -2.951, -5.194], [-2.078, -2.951, -5.194], [-8.311, -5.901, -3.117], [-10.389, -10.455, -3.117], [-4.156, -5.901, -3.117], [-6.233, -10.455, -3.117], [-4.156, 0.0, -3.117], [-6.233, -4.554, -3.117], [0.0, 0.0, -3.117], [-2.078, -4.554, -3.117], [-8.311, -7.249, -1.039], [-4.156, -7.249, -1.039], [-4.156, -1.348, -1.039], [-8.311, -1.348, -1.039], [-10.389, -8.852, -1.039], [-6.233, -8.852, -1.039], [-6.233, -2.951, -1.039], [-2.078, -2.951, -1.039], [-8.311, -5.901, 1.039], [-10.389, -10.455, 1.039], [-4.156, -5.901, 1.039], [-6.233, -10.455, 1.039], [-4.156, 0.0, 1.039], [-6.233, -4.554, 1.039], [0.0, 0.0, 1.039], [-2.078, -4.554, 1.039], [-8.311, -7.249, 3.117], [-4.156, -7.249, 3.117], [-4.156, -1.348, 3.117], [-8.311, -1.348, 3.117], [-10.389, -8.852, 3.117], [-6.233, -8.852, 3.117], [-6.233, -2.951, 3.117], [-2.078, -2.951, 3.117], [-8.311, -5.901, 5.194], [-10.389, -10.455, 5.194], [-4.156, -5.901, 5.194], [-6.233, -10.455, 5.194], [-4.156, 0.0, 5.194], [-6.233, -4.554, 5.194], [0.0, 0.0, 5.194], [-2.078, -4.554, 5.194], [-8.332, -7.433, 7.11], [-4.198, -7.323, 7.188], [-8.308, -1.349, 7.255], [-4.201, -1.29, 7.269], [-2.12, -2.865, 7.249], [-6.23, -2.955, 7.308], [-10.46, -8.922, 7.332], [-6.23, -8.997, 7.449], [-8.326, -5.937, 8.984], [-0.064, 0.192, 9.139], [-4.129, -5.808, 9.093], [-4.191, 0.045, 9.355], [-2.028, -4.503, 9.278], [-6.285, -4.609, 9.322], [-10.453, -10.404, 9.554], [-6.25, -10.455, 9.788], [-3.848, -7.098, 11.148], [-8.405, -7.115, 11.177], [-4.371, -1.534, 11.239], [-2.155, -4.081, 11.928], [-11.27, -9.506, 12.092], [-6.987, -5.019, 11.987], [-5.993, -8.102, 12.323], [-5.701, -10.759, 12.641], [-6.109, -0.562, 12.635], [-2.617, -1.055, 12.779], [-10.23, -6.721, 12.889], [-8.364, -1.366, 12.738], [-4.408, -5.309, 12.87], [-8.484, -9.142, 12.809], [-5.956, -2.874, 13.036], [-7.543, -10.81, 14.325], [-10.108, -10.722, 14.387], [-1.894, -2.821, 14.324], [-0.007, 0.341, 14.41], [-4.186, -3.649, 14.5], [-8.432, -7.545, 14.498], [-7.703, -2.998, 14.546], [-3.562, -6.864, 14.639], [-8.669, -5.175, 14.723], [-4.436, -9.105, 14.68], [-4.333, -1.271, 14.757], [-6.141, -6.682, 14.704], [-8.629, -9.133, 16.29], [-4.439, -5.158, 16.328], [-8.587, -1.257, 16.187], [-2.105, -4.324, 16.254], [-6.206, -0.4, 16.245], [-6.24, -8.345, 16.318], [-6.963, -5.046, 16.396], [-2.732, -1.151, 16.463], [-11.077, -9.005, 16.341], [-10.262, -6.714, 16.583], [-6.077, -2.782, 16.501], [-6.061, -10.691, 16.396], [-1.826, -2.82, 18.079], [-10.164, -10.722, 18.117], [-5.996, -6.791, 18.114], [-8.382, -7.625, 18.142], [-4.207, -3.66, 18.175], [-8.364, 0.235, 18.09], [-3.558, -6.902, 18.305], [-7.696, -2.965, 18.246], [-7.688, -10.828, 18.197], [-8.537, -5.251, 18.304], [-4.399, -1.31, 18.325], [-4.378, -9.21, 18.25], [-8.63, -9.152, 19.974], [-4.477, -5.162, 19.986], [-8.628, -1.255, 19.93], [-2.102, -4.343, 19.973], [-6.236, -0.415, 20.01], [-6.26, -8.278, 19.977], [-6.944, -5.071, 20.08], [-2.763, -1.13, 20.078], [-11.066, -9.004, 20.04], [-10.245, -6.711, 20.127], [-6.096, -2.778, 20.107], [-6.082, -10.638, 20.063], [-1.852, -2.845, 21.814], [-10.151, -10.742, 21.873], [-6.028, -6.743, 21.772], [-8.409, -7.64, 21.887], [-4.263, -3.654, 21.882], [-8.386, 0.29, 21.805], [-3.527, -6.875, 21.981], [-7.748, -2.929, 21.881], [-7.698, -10.786, 21.88], [-8.588, -5.272, 21.906], [-4.348, -1.291, 21.87], [-4.369, -9.103, 21.79]]}}], "notes_on_the_results": {"notes": ["the search could add or remove atoms at the chemical potentials given, as if from a reservoir, and the interface energy includes what that gained; had the two crystals been their only source, with pure elements left over or the alloy's proportions shifted, the same cells would give 1.15 J/m², or less if those elements reacted in turn"]}, "run_times": ["structure search with the learned potential PET-MAD, 4 runs (139 to 192 atoms): 603 to 1,004 s each on 16 vCPUs (AMD EPYC, Intel Xeon).", "r²SCAN relaxation in our DFT code, 4 runs (139 to 192 atoms): 150 to 414 s each on 16 vCPUs (AMD EPYC, Intel Xeon).", "r²SCAN single point in our DFT code (184 atoms): 502 s on 60 vCPUs (Intel Xeon).", "r²SCAN single point in our DFT code, 2 runs (139 to 142 atoms): 119 to 122 s each on 16 vCPUs (AMD EPYC).", "r²SCAN single point in our DFT code (192 atoms): 268 s on 60 vCPUs (Intel Xeon)."]}